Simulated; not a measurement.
{"material": "amorphous La₀.₅Ta₀.₅O₁.₂₂N₀.₅₂ on 3C-SiC", "family": "amorphous insulators on silicon, germanium and other cubic channels", "design": {"channel": "3C-SiC", "host": "Ta", "guest": "La", "share": 0.5, "nitrogen": 0.3}, "what": "one periodic stack of amorphous La₀.₅Ta₀.₅O₁.₂₂N₀.₅₂ and 3C-SiC(001), with two interfaces", "formula": "La14Ta14C60N20O46Si70", "method": "A stack is periodic, with two abrupt interfaces on 3C-SiC(001), and has no native oxide, interlayer, hydrogen or fixed charge. Both of the channel's faces end in Si. The insulator has just enough extra anions to take the electrons of the faces' cut bonds. The insulator was melted and quenched between the faces by the learned potential PET-MAD, with every mass set to 25 u, under restraints that keep the channel whole, its back bonds free of anions, the anions apart and the film unpolarised. Then r²SCAN relaxed it for up to about eight steps at one k-point, with the channel's inner planes held, and lined up the two sides by the potentials at their atoms. The insulator's edges are medians over 6 cells of the glass alone, which PET-MAD quenched and r²SCAN relaxed. They are from PBE0 with 1/ε∞ of exact exchange, in one snapshot of PET-MAD's zero-point and 300 K vibrations. The channel's edges are HSE06's at r²SCAN's lattice, with the valence edge raised as spin–orbit coupling raises r²SCAN's. The code is our DFT code, but for the channel's lattice and spin–orbit shift and the glass's ε∞, which are VASP's.", "check_against_measurements": {"summary": "This method failed its check, against internal photoemission from one group on 12 channels and photoemission from seven groups on silicon. Between channels, a change in the insulator's conduction edge over the channel's valence edge was 0.68 eV off (root mean square), where 0.5 was allowed and predicting no change gives 0.70. A change of insulator was 0.69 eV off for electrons, against 0.64, and 0.87 for holes, against 0.92. Without silica, both were about twice as far off as predicting no change. Against internal photoemission, the conduction edges of insulators other than silica lay 0.5 eV too low on silicon, on average, and 0.5 eV too high on germanium. Barriers for holes were 0.7 eV too high on average, and Al₂O₃'s and HfO₂'s on silicon 0.9 to 2.3 eV too high. Nine of the alloy channels weren't compared, SiGe among them. The channel's gap, which the barrier for electrons subtracts, is unchecked, as are the density, the permittivity and the bonds.", "properties": {}}, "caveats": ["The potential feels no long-range field, and it sets where the ions near the interface end up, and so the interface's dipole. Melting eight pairs again in r²SCAN moved their mean barriers by up to 0.7 eV, and the standard errors leave that out.", "A stack has a gap if r²SCAN gives it over 0.3 eV at its one k-point. The others are averaged in, and the mean is unsound if they are the majority.", "By our own rule, a cell is partly crystallised if its cations' strongest Bragg peak is over half a perfect crystal's. Glassy ones have 0.15 to 0.4 of it, and some lie between.", "The hybrid's gaps of these glasses can miss those of real films by about 2 eV either way. Silica's is 9.9 eV against a measured 8.9 (Afanas'ev and Stesmans, 2000)."], "this_stack": {"electron_barrier_ev": 1.78, "hole_barrier_ev": 0.237, "r2scan_gap_at_one_k_point_ev": 1.866}, "mean_of_all_stacks": {"electron_barrier_ev": 1.089, "hole_barrier_ev": 0.935, "percent_with_a_gap": 100.0}, "partly_crystallised": false, "strongest_bragg_peak_of_the_cations": 0.215, "mean_atom_of_the_channel_faces": {"bonds_to_insulator_anions": 1.95, "bonds_to_insulator_cations": 0.0, "bonds_along_the_face": 0.0, "share_with_under_four_bonds": 0.05}, "largest_force_left_ev_angstrom": 0.211, "quench_ps": 14.1, "structure_from_learned_potential": {"lattice_angstrom": [[8.708, 4.354, 0.0], [-4.354, 8.708, 0.0], [0.0, 0.0, 30.841]], "sites_fractional": [["Si", 0.9895, 0.9942, 0.4256], ["Si", 0.2947, 0.0979, 0.4222], ["Si", 0.1752, 0.3936, 0.4195], ["Si", 0.4616, 0.4841, 0.4282], ["Si", 0.4077, 0.8025, 0.4237], ["Si", 0.7029, 0.9028, 0.4234], ["Si", 0.5898, 0.1985, 0.4225], ["Si", 0.8884, 0.2978, 0.4231], ["Si", 0.8324, 0.608, 0.4253], ["Si", 0.1158, 0.7058, 0.4208], ["C", 0.241, 0.2458, 0.3876], ["C", 0.3498, 0.9494, 0.3883], ["C", 0.448, 0.6432, 0.3917], ["C", 0.5385, 0.3516, 0.39], ["C", 0.6473, 0.0516, 0.3883], ["C", 0.755, 0.7469, 0.3895], ["C", 0.85, 0.4522, 0.3891], ["C", 0.9449, 0.1477, 0.3897], ["C", 0.0539, 0.853, 0.3881], ["C", 0.1489, 0.5502, 0.3865], ["Si", 0.0933, 0.1965, 0.3525], ["Si", 0.2007, 0.9012, 0.3525], ["Si", 0.301, 0.5987, 0.3526], ["Si", 0.3945, 0.2989, 0.3525], ["Si", 0.4997, 0.9998, 0.3528], ["Si", 0.6023, 0.6958, 0.3549], ["Si", 0.6956, 0.4027, 0.3542], ["Si", 0.7975, 0.0994, 0.3531], ["Si", 0.9016, 0.8004, 0.3531], ["Si", 0.9976, 0.5005, 0.3518], ["C", 0.15, 0.05, 0.3176], ["C", 0.45, 0.15, 0.3176], ["C", 0.35, 0.45, 0.3176], ["C", 0.65, 0.55, 0.3176], ["C", 0.55, 0.85, 0.3176], ["C", 0.85, 0.95, 0.3176], ["C", 0.75, 0.25, 0.3176], ["C", 0.05, 0.35, 0.3176], ["C", 0.95, 0.65, 0.3176], ["C", 0.25, 0.75, 0.3176], ["Si", 0.0, 0.0, 0.2824], ["Si", 0.3, 0.1, 0.2824], ["Si", 0.2, 0.4, 0.2824], ["Si", 0.5, 0.5, 0.2824], ["Si", 0.4, 0.8, 0.2824], ["Si", 0.7, 0.9, 0.2824], ["Si", 0.6, 0.2, 0.2824], ["Si", 0.9, 0.3, 0.2824], ["Si", 0.8, 0.6, 0.2824], ["Si", 0.1, 0.7, 0.2824], ["C", 0.25, 0.25, 0.2471], ["C", 0.35, 0.95, 0.2471], ["C", 0.45, 0.65, 0.2471], ["C", 0.55, 0.35, 0.2471], ["C", 0.65, 0.05, 0.2471], ["C", 0.75, 0.75, 0.2471], ["C", 0.85, 0.45, 0.2471], ["C", 0.95, 0.15, 0.2471], ["C", 0.05, 0.85, 0.2471], ["C", 0.15, 0.55, 0.2471], ["Si", 0.1, 0.2, 0.2118], ["Si", 0.2, 0.9, 0.2118], ["Si", 0.3, 0.6, 0.2118], ["Si", 0.4, 0.3, 0.2118], ["Si", 0.5, 1.0, 0.2118], ["Si", 0.6, 0.7, 0.2118], ["Si", 0.7, 0.4, 0.2118], ["Si", 0.8, 0.1, 0.2118], ["Si", 0.9, 0.8, 0.2118], ["Si", 1.0, 0.5, 0.2118], ["C", 0.15, 0.05, 0.1765], ["C", 0.45, 0.15, 0.1765], ["C", 0.35, 0.45, 0.1765], ["C", 0.65, 0.55, 0.1765], ["C", 0.55, 0.85, 0.1765], ["C", 0.85, 0.95, 0.1765], ["C", 0.75, 0.25, 0.1765], ["C", 0.05, 0.35, 0.1765], ["C", 0.95, 0.65, 0.1765], ["C", 0.25, 0.75, 0.1765], ["Si", 0.0, 0.0, 0.1412], ["Si", 0.3, 0.1, 0.1412], ["Si", 0.2, 0.4, 0.1412], ["Si", 0.5, 0.5, 0.1412], ["Si", 0.4, 0.8, 0.1412], ["Si", 0.7, 0.9, 0.1412], ["Si", 0.6, 0.2, 0.1412], ["Si", 0.9, 0.3, 0.1412], ["Si", 0.8, 0.6, 0.1412], ["Si", 0.1, 0.7, 0.1412], ["C", 0.25, 0.25, 0.1059], ["C", 0.35, 0.95, 0.1059], ["C", 0.45, 0.65, 0.1059], ["C", 0.55, 0.35, 0.1059], ["C", 0.65, 0.05, 0.1059], ["C", 0.75, 0.75, 0.1059], ["C", 0.85, 0.45, 0.1059], ["C", 0.95, 0.15, 0.1059], ["C", 0.05, 0.85, 0.1059], ["C", 0.15, 0.55, 0.1059], ["Si", 0.1005, 0.1939, 0.0707], ["Si", 0.2, 0.8959, 0.0703], ["Si", 0.301, 0.5957, 0.0703], ["Si", 0.3988, 0.3001, 0.07], ["Si", 0.4956, 0.0056, 0.071], ["Si", 0.5983, 0.7034, 0.0711], ["Si", 0.6997, 0.4055, 0.0708], ["Si", 0.8029, 0.1017, 0.0712], ["Si", 0.9002, 0.7998, 0.0711], ["Si", 0.9984, 0.5004, 0.0717], ["C", 0.1467, 0.0418, 0.0329], ["C", 0.4457, 0.1526, 0.0329], ["C", 0.3498, 0.4455, 0.0335], ["C", 0.6499, 0.556, 0.0342], ["C", 0.5442, 0.8571, 0.0366], ["C", 0.8535, 0.9534, 0.0351], ["C", 0.7495, 0.2532, 0.0356], ["C", 0.0535, 0.3492, 0.038], ["C", 0.9459, 0.647, 0.0347], ["C", 0.2494, 0.7441, 0.0353], ["Si", 0.0088, 0.9596, 0.9966], ["Si", 0.2931, 0.0995, 0.9975], ["Si", 0.1978, 0.3891, 0.9989], ["Si", 0.501, 0.4993, 0.9991], ["Si", 0.3985, 0.7984, 0.0015], ["Si", 0.6911, 0.9242, 0.0055], ["Si", 0.5967, 0.2124, 0.9992], ["Si", 0.9041, 0.3063, 0.0063], ["Si", 0.7884, 0.6301, 0.9993], ["Si", 0.1021, 0.6815, 0.0004], ["N", 0.8737, 0.1874, 0.7584], ["O", 0.2364, 0.776, 0.5905], ["O", 0.5814, 0.2731, 0.5393], ["O", 0.9111, 0.2248, 0.8765], ["N", 0.1612, 0.6434, 0.675], ["La", 0.3849, 0.1157, 0.8066], ["N", 0.0547, 0.8133, 0.9681], ["La", 0.2178, 0.9359, 0.5354], ["N", 0.2184, 0.2381, 0.9677], ["N", 0.7007, 0.7737, 0.5918], ["Ta", 0.8423, 0.9217, 0.5984], ["N", 0.6517, 0.8297, 0.689], ["N", 0.7305, 0.2674, 0.452], ["O", 0.2561, 0.7562, 0.4497], ["O", 0.4687, 0.8896, 0.5488], ["O", 0.3676, 0.916, 0.6949], ["O", 0.4107, 0.7406, 0.896], ["O", 0.9176, 0.7536, 0.6366], ["Ta", 0.2712, 0.0921, 0.697], ["O", 0.8392, 0.0616, 0.6382], ["O", 0.5725, 0.0669, 0.7779], ["O", 0.037, 0.3474, 0.4483], ["Ta", 0.1623, 0.6125, 0.6139], ["O", 0.9327, 0.9121, 0.7122], ["O", 0.1166, 0.2729, 0.5647], ["N", 0.9267, 0.948, 0.809], ["La", 0.2003, 0.8527, 0.8966], ["N", 0.3086, 0.4889, 0.6078], ["O", 0.444, 0.5963, 0.8106], ["La", 0.0166, 0.2388, 0.6418], ["O", 0.4433, 0.1907, 0.7041], ["O", 0.5227, 0.4794, 0.4787], ["O", 0.1513, 0.0458, 0.4511], ["N", 0.974, 0.5059, 0.6011], ["O", 0.1486, 0.0457, 0.6527], ["Ta", 0.0434, 0.1907, 0.9196], ["O", 0.452, 0.6531, 0.9774], ["O", 0.6488, 0.8986, 0.863], ["O", 0.6515, 0.0623, 0.9758], ["N", 0.5535, 0.8481, 0.4514], ["O", 0.0817, 0.7373, 0.7549], ["N", 0.6435, 0.553, 0.6516], ["O", 0.5831, 0.3229, 0.84], ["N", 0.5296, 0.0534, 0.6223], ["O", 0.9814, 0.6562, 0.4481], ["O", 0.7341, 0.7858, 0.9785], ["N", 0.5633, 0.3588, 0.9691], ["La", 0.6746, 0.7777, 0.5143], ["O", 0.3077, 0.435, 0.4492], ["O", 0.4493, 0.6282, 0.7107], ["Ta", 0.0169, 0.4201, 0.5467], ["O", 0.9957, 0.9254, 0.5636], ["O", 0.6636, 0.6915, 0.7761], ["Ta", 0.9938, 0.028, 0.7584], ["N", 0.6216, 0.4124, 0.7457], ["Ta", 0.6499, 0.6565, 0.7119], ["La", 0.346, 0.3726, 0.5378], ["O", 0.7575, 0.568, 0.4706], ["La", 0.407, 0.4168, 0.6775], ["O", 0.1503, 0.5371, 0.9753], ["La", 0.8994, 0.6933, 0.8023], ["Ta", 0.8115, 0.3802, 0.7377], ["La", 0.7536, 0.1078, 0.8257], ["O", 0.3482, 0.1319, 0.5464], ["La", 0.4693, 0.8085, 0.6321], ["O", 0.3779, 0.8791, 0.8208], ["N", 0.1996, 0.057, 0.7555], ["La", 0.6564, 0.0704, 0.6983], ["O", 0.9676, 0.0421, 0.9506], ["O", 0.8685, 0.3314, 0.5205], ["N", 0.8645, 0.5849, 0.7188], ["O", 0.8215, 0.3111, 0.6811], ["N", 0.8473, 0.9404, 0.4535], ["Ta", 0.6142, 0.4879, 0.8076], ["Ta", 0.5222, 0.7521, 0.8492], ["Ta", 0.7729, 0.6009, 0.61], ["O", 0.7088, 0.5279, 0.5541], ["La", 0.825, 0.7824, 0.906], ["Ta", 0.9911, 0.7204, 0.6974], ["Ta", 0.5361, 0.0711, 0.5637], ["O", 0.1546, 0.5271, 0.5245], ["N", 0.6732, 0.6102, 0.8615], ["O", 0.7269, 0.0068, 0.5518], ["O", 0.1991, 0.2864, 0.6869], ["O", 0.1792, 0.094, 0.8858], ["O", 0.3452, 0.9435, 0.9733], ["La", 0.7307, 0.3958, 0.9077], ["O", 0.4397, 0.1522, 0.4481], ["N", 0.9234, 0.3203, 0.9545], ["La", 0.3153, 0.7689, 0.7528], ["O", 0.8118, 0.5731, 0.9506], ["Ta", 0.6909, 0.3906, 0.5042], ["O", 0.8208, 0.4559, 0.8017], ["O", 0.017, 0.7294, 0.8706]]}, "structure_after_r2scan": {"lattice_angstrom": [[8.708, 4.354, 0.0], [-4.354, 8.708, 0.0], [0.0, 0.0, 30.841]], "sites_fractional": [["Si", 0.9918, 0.9953, 0.4254], ["Si", 0.2961, 0.0985, 0.4213], ["Si", 0.1798, 0.3948, 0.4184], ["Si", 0.4661, 0.4829, 0.428], ["Si", 0.4103, 0.8022, 0.4237], ["Si", 0.7026, 0.9034, 0.4221], ["Si", 0.5922, 0.2, 0.4226], ["Si", 0.8908, 0.2978, 0.4232], ["Si", 0.8322, 0.6089, 0.4244], ["Si", 0.1169, 0.7056, 0.4207], ["C", 0.2435, 0.2464, 0.3868], ["C", 0.3511, 0.9492, 0.388], ["C", 0.45, 0.6427, 0.3916], ["C", 0.5401, 0.3516, 0.3894], ["C", 0.6478, 0.0528, 0.3878], ["C", 0.7555, 0.7475, 0.3887], ["C", 0.8507, 0.4526, 0.3888], ["C", 0.9464, 0.1479, 0.3894], ["C", 0.0548, 0.853, 0.388], ["C", 0.1503, 0.5513, 0.3861], ["Si", 0.0945, 0.197, 0.3526], ["Si", 0.2015, 0.9013, 0.3527], ["Si", 0.3024, 0.5989, 0.3527], ["Si", 0.3961, 0.2992, 0.3525], ["Si", 0.5001, 0.0002, 0.3528], ["Si", 0.6027, 0.6959, 0.3549], ["Si", 0.6966, 0.4027, 0.3543], ["Si", 0.7984, 0.0999, 0.3532], ["Si", 0.9025, 0.8006, 0.3532], ["Si", 0.9984, 0.501, 0.352], ["C", 0.15, 0.05, 0.3176], ["C", 0.45, 0.15, 0.3176], ["C", 0.35, 0.45, 0.3176], ["C", 0.65, 0.55, 0.3176], ["C", 0.55, 0.85, 0.3176], ["C", 0.85, 0.95, 0.3176], ["C", 0.75, 0.25, 0.3176], ["C", 0.05, 0.35, 0.3176], ["C", 0.95, 0.65, 0.3176], ["C", 0.25, 0.75, 0.3176], ["Si", 0.0, 0.0, 0.2824], ["Si", 0.3, 0.1, 0.2824], ["Si", 0.2, 0.4, 0.2824], ["Si", 0.5, 0.5, 0.2824], ["Si", 0.4, 0.8, 0.2824], ["Si", 0.7, 0.9, 0.2824], ["Si", 0.6, 0.2, 0.2824], ["Si", 0.9, 0.3, 0.2824], ["Si", 0.8, 0.6, 0.2824], ["Si", 0.1, 0.7, 0.2824], ["C", 0.25, 0.25, 0.2471], ["C", 0.35, 0.95, 0.2471], ["C", 0.45, 0.65, 0.2471], ["C", 0.55, 0.35, 0.2471], ["C", 0.65, 0.05, 0.2471], ["C", 0.75, 0.75, 0.2471], ["C", 0.85, 0.45, 0.2471], ["C", 0.95, 0.15, 0.2471], ["C", 0.05, 0.85, 0.2471], ["C", 0.15, 0.55, 0.2471], ["Si", 0.1, 0.2, 0.2118], ["Si", 0.2, 0.9, 0.2118], ["Si", 0.3, 0.6, 0.2118], ["Si", 0.4, 0.3, 0.2118], ["Si", 0.5, 1.0, 0.2118], ["Si", 0.6, 0.7, 0.2118], ["Si", 0.7, 0.4, 0.2118], ["Si", 0.8, 0.1, 0.2118], ["Si", 0.9, 0.8, 0.2118], ["Si", 1.0, 0.5, 0.2118], ["C", 0.15, 0.05, 0.1765], ["C", 0.45, 0.15, 0.1765], ["C", 0.35, 0.45, 0.1765], ["C", 0.65, 0.55, 0.1765], ["C", 0.55, 0.85, 0.1765], ["C", 0.85, 0.95, 0.1765], ["C", 0.75, 0.25, 0.1765], ["C", 0.05, 0.35, 0.1765], ["C", 0.95, 0.65, 0.1765], ["C", 0.25, 0.75, 0.1765], ["Si", 0.0, 0.0, 0.1412], ["Si", 0.3, 0.1, 0.1412], ["Si", 0.2, 0.4, 0.1412], ["Si", 0.5, 0.5, 0.1412], ["Si", 0.4, 0.8, 0.1412], ["Si", 0.7, 0.9, 0.1412], ["Si", 0.6, 0.2, 0.1412], ["Si", 0.9, 0.3, 0.1412], ["Si", 0.8, 0.6, 0.1412], ["Si", 0.1, 0.7, 0.1412], ["C", 0.25, 0.25, 0.1059], ["C", 0.35, 0.95, 0.1059], ["C", 0.45, 0.65, 0.1059], ["C", 0.55, 0.35, 0.1059], ["C", 0.65, 0.05, 0.1059], ["C", 0.75, 0.75, 0.1059], ["C", 0.85, 0.45, 0.1059], ["C", 0.95, 0.15, 0.1059], ["C", 0.05, 0.85, 0.1059], ["C", 0.15, 0.55, 0.1059], ["Si", 0.1004, 0.1943, 0.0706], ["Si", 0.1999, 0.8964, 0.0701], ["Si", 0.3012, 0.5961, 0.0702], ["Si", 0.399, 0.2999, 0.0699], ["Si", 0.4962, 0.0048, 0.0708], ["Si", 0.5989, 0.703, 0.0708], ["Si", 0.7, 0.4055, 0.0706], ["Si", 0.8031, 0.1012, 0.071], ["Si", 0.9002, 0.8001, 0.0708], ["Si", 0.9984, 0.501, 0.0717], ["C", 0.1467, 0.0422, 0.0328], ["C", 0.4464, 0.1522, 0.0334], ["C", 0.3501, 0.4458, 0.034], ["C", 0.6508, 0.5561, 0.0341], ["C", 0.5457, 0.8564, 0.0365], ["C", 0.8535, 0.9533, 0.0348], ["C", 0.7499, 0.2528, 0.0358], ["C", 0.053, 0.3497, 0.0383], ["C", 0.9468, 0.6477, 0.0351], ["C", 0.2502, 0.7448, 0.0357], ["Si", 0.0093, 0.9596, 0.9961], ["Si", 0.2947, 0.0993, 0.9979], ["Si", 0.198, 0.3902, 0.9995], ["Si", 0.5014, 0.4984, 0.9991], ["Si", 0.3996, 0.7979, 0.002], ["Si", 0.6919, 0.9226, 0.0048], ["Si", 0.5972, 0.2122, 0.9992], ["Si", 0.9043, 0.3055, 0.0065], ["Si", 0.7903, 0.6303, 0.9992], ["Si", 0.1031, 0.6827, 0.0006], ["N", 0.9084, 0.1938, 0.754], ["O", 0.2755, 0.7741, 0.5869], ["O", 0.5986, 0.2855, 0.5415], ["O", 0.9294, 0.2321, 0.8757], ["N", 0.1995, 0.6427, 0.67], ["La", 0.4139, 0.1285, 0.8081], ["N", 0.0582, 0.8143, 0.968], ["La", 0.2506, 0.9358, 0.5338], ["N", 0.2203, 0.2391, 0.9687], ["N", 0.7356, 0.7822, 0.5894], ["Ta", 0.8779, 0.9301, 0.5969], ["N", 0.6918, 0.843, 0.6882], ["N", 0.7328, 0.2681, 0.4513], ["O", 0.2577, 0.7565, 0.4493], ["O", 0.5039, 0.8992, 0.5487], ["O", 0.4077, 0.9333, 0.694], ["O", 0.4511, 0.7487, 0.8982], ["O", 0.9522, 0.762, 0.6344], ["Ta", 0.3084, 0.1083, 0.6952], ["O", 0.8819, 0.0703, 0.6369], ["O", 0.5973, 0.0781, 0.7759], ["O", 0.0424, 0.348, 0.4459], ["Ta", 0.1932, 0.6107, 0.6088], ["O", 0.9786, 0.9112, 0.71], ["O", 0.1209, 0.2826, 0.5608], ["N", 0.9649, 0.9578, 0.8045], ["La", 0.2348, 0.8551, 0.8946], ["N", 0.3331, 0.4803, 0.6048], ["O", 0.4818, 0.613, 0.8098], ["La", 0.0499, 0.2547, 0.6408], ["O", 0.4763, 0.2127, 0.6971], ["O", 0.5289, 0.4694, 0.4779], ["O", 0.154, 0.0467, 0.45], ["N", 0.9985, 0.5064, 0.6036], ["O", 0.1909, 0.0623, 0.6499], ["Ta", 0.0495, 0.1894, 0.9214], ["O", 0.4498, 0.6519, 0.9782], ["O", 0.6904, 0.9026, 0.8616], ["O", 0.65, 0.0617, 0.9762], ["N", 0.556, 0.8483, 0.451], ["O", 0.1261, 0.7318, 0.7522], ["N", 0.6646, 0.571, 0.6497], ["O", 0.6122, 0.3344, 0.8378], ["N", 0.5651, 0.0602, 0.622], ["O", 0.9814, 0.6559, 0.4476], ["O", 0.736, 0.7846, 0.9777], ["N", 0.5644, 0.3587, 0.9696], ["La", 0.7064, 0.799, 0.5123], ["O", 0.3106, 0.4374, 0.4487], ["O", 0.485, 0.6479, 0.7116], ["Ta", 0.0192, 0.433, 0.546], ["O", 0.0252, 0.9228, 0.5597], ["O", 0.7039, 0.6972, 0.7743], ["Ta", 0.0318, 0.0371, 0.7543], ["N", 0.6551, 0.4222, 0.744], ["Ta", 0.6864, 0.6696, 0.7097], ["La", 0.352, 0.3687, 0.5351], ["O", 0.7539, 0.5756, 0.4695], ["La", 0.4243, 0.4409, 0.677], ["O", 0.1506, 0.5376, 0.9759], ["La", 0.939, 0.7043, 0.7994], ["Ta", 0.8443, 0.3898, 0.7349], ["La", 0.7886, 0.1151, 0.8211], ["O", 0.3709, 0.1341, 0.5474], ["La", 0.503, 0.8153, 0.6305], ["O", 0.4073, 0.8903, 0.8252], ["N", 0.238, 0.0668, 0.7544], ["La", 0.6874, 0.0885, 0.6945], ["O", 0.9641, 0.0407, 0.9501], ["O", 0.8869, 0.335, 0.5127], ["N", 0.9003, 0.5902, 0.7153], ["O", 0.8464, 0.321, 0.6781], ["N", 0.8476, 0.9408, 0.4525], ["Ta", 0.651, 0.4999, 0.8052], ["Ta", 0.558, 0.7591, 0.8505], ["Ta", 0.804, 0.6113, 0.6102], ["O", 0.7539, 0.5286, 0.5537], ["La", 0.8583, 0.7802, 0.9073], ["Ta", 0.033, 0.7214, 0.6944], ["Ta", 0.5659, 0.0825, 0.564], ["O", 0.1624, 0.5429, 0.5284], ["N", 0.7085, 0.614, 0.8609], ["O", 0.7582, 0.0215, 0.552], ["O", 0.2237, 0.2983, 0.6901], ["O", 0.1883, 0.0901, 0.8902], ["O", 0.3479, 0.9432, 0.9737], ["La", 0.7379, 0.3981, 0.9073], ["O", 0.4402, 0.1527, 0.4475], ["N", 0.9252, 0.3167, 0.955], ["La", 0.3548, 0.7921, 0.7529], ["O", 0.8215, 0.5713, 0.9515], ["Ta", 0.706, 0.398, 0.5042], ["O", 0.8572, 0.4631, 0.7986], ["O", 0.0507, 0.7364, 0.8692]]}, "definitions": "The barrier for holes is the channel's valence edge less the insulator's, and that for electrons is the insulator's conduction edge less the channel's. By our own rule, the glass's valence edge passes over one filled level for every 20 anions, which in oxides usually puts it 0.2 to 0.7 eV under the highest, and with nitrogen can put it further. Its conduction edge passes over up to as many empty levels that are spread over fewer than ten atoms.", "run_times": ["r²SCAN and HSE06 on the channel's crystal in our DFT code (8 atoms): 9 s on 16 vCPUs (AMD EPYC).", "melt, quench and vibrations of the glass with PET-MAD, 6 runs (93 atoms): 2,244 to 2,349 s each on 4 vCPUs (AMD EPYC).", "r²SCAN relaxation of the glass in our DFT code, 6 runs (93 atoms): 164 to 508 s each on 16 vCPUs (AMD EPYC, Intel Xeon).", "levels of the glass in our DFT code, once with HSE06 and twice with dielectric-dependent PBE0, 6 runs (93 atoms): 208 to 1,402 s each on 16 vCPUs (AMD EPYC, Intel Xeon).", "melt and quench of the insulator on the channel with PET-MAD, 10 runs (224 atoms): 873 to 1,614 s each on 16 vCPUs (AMD EPYC).", "r²SCAN relaxation of the stack in our DFT code, 10 runs (224 atoms): 116 to 473 s each on 16 vCPUs (AMD EPYC, Intel Xeon)."]}